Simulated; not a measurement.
{"formula": "AsSeCl", "space_group": "P3m1", "property": "spin–orbit splittings at the band edges", "method": {"name": "r²SCAN with spin–orbit coupling", "program": "dft", "known_error": "In our tests on 11 semiconductors with no atom heavier than tellurium, r²SCAN's split-off energies were typically 5% under the measured ones (in Carrier and Wei, arXiv:cond-mat/0403409), while its gaps are usually too narrow, and its spin splittings have had only one test against measurement (Sakano et al., arXiv:1205.3005)."}, "notes": ["The bands, and so the gap, were made self-consistent with spin–orbit coupling, with no atom moved.", "Coordinates of k are in the reciprocal axes of the conventional cell.", "The remaining notes are on the crystal's structure and ground state.", "The gap in r²SCAN+rVV10 is typically 20 to 30% too narrow, by our tests."], "values": {"r²SCAN_gap_without_the_coupling_eV": 1.32, "r²SCAN_gap_with_the_coupling_eV": 1.23, "valence_top_at": "near k = (0.04, 0.04, 0.5)", "conduction_bottom_at": "near k = (0.01, 0, 0.5)", "valence_spin_splitting_meV": 120, "conduction_spin_splitting_meV": 14, "conduction_spin_splitting_coefficient_α_eV_Å": 0.53}, "structure": {"cell": {"a": 3.703, "c": 6.044}, "sites": [["As", "1a", 0, 0, 0], ["Se", "1b", "1/3", "2/3", 0.2395], ["Cl", "1c", "2/3", "1/3", 0.7212]], "relaxed_in": "r²SCAN+rVV10", "starting_structure": "a calculated one from the Alexandria database"}, "ground_state": {"method": "r²SCAN+rVV10", "program": "dft", "energy_above_hull_meV_per_atom": 30, "magnetic_order": "none"}, "notes_on_the_results": {"notes": ["Without the coupling, neither edge is a threefold level that lies clear of the other bands, so no split-off energy is given.", "Spins at the valence edge: the band's two branches lie 115 meV apart. The edge lies 0.141 Å⁻¹ from A, where time reversal makes them meet, and 111 meV higher than the band there. The mean of the two branches is higher at the edge too, and without the coupling the edge already lies 0.13 Å⁻¹ from A. So it has been moved by something besides the splitting, and no linear coefficient describes it. Close to A the band's branches part by 2αk, with α of 0.76 eV Å across [0 0 1] and next to nothing along it, which doesn't count as the edge's.", "Spins at the conduction edge: the band's two branches lie 14 meV apart. The edge lies 0.014 Å⁻¹ from A, where time reversal makes them meet, and 4.0 meV lower than the band there. Near A they part by 2αk, with a linear coefficient α of 0.53 eV Å across [0 0 1] and next to nothing along it. The spins circle round the point at right angles to k, in Rashba's pattern. Their component along any one axis makes up at most 50% of their squared length, with each direction of k weighted by its splitting squared. Rashba's pattern makes up 100% of the spins' squared length, with the same weights.", "The remaining notes are on the crystal's structure and ground state.", "Another structure of this formula, one built by analogy with a form of AsSeI, in space group P2_1/c, whose strongest bonds, judged by their lengths, form chains, lies 13 meV per atom below the crystal."]}, "run_times": {"this_property": ["r²SCAN single point, 2 runs (3 atoms): 7 s (144 k-points) and 7 s (600 k-points) on 4 vCPUs (Intel Xeon).", "r²SCAN single point with band energies, 4 runs (3 atoms, 144 k-points): from 6 s (bands at 29 k-points) to 13 s (bands at 126 k-points) on 4 vCPUs (Intel Xeon), summing to 34 s.", "r²SCAN+SOC single point with band energies (3 atoms, 144 k-points, with a search for the band edges over many further k-points): 16 s on 4 vCPUs (Intel Xeon).", "Together these used 4.3 vCPU-minutes."]}}